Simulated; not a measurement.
{"formula": "TlFe2Se2", "space_group": "Cmcm", "property": "effective masses", "method": {"name": "r²SCAN without spin–orbit coupling or phonons, as the bare bands' conductivity masses, averaged over each edge's carriers at 300 K", "program": "The DFT code and BoltzTraP2 26.3.1", "known_error": "We have no test on magnets, whose masses depend strongly on the functional."}, "notes": ["A carrier's mass is the harmonic mean over directions.", "The distance to the next band is the least at one k-point, among the states within 0.1 eV of the edge.", "The masses are averaged over magnetic domains.", "Spin–orbit coupling on its heavy atoms can change the masses markedly.", "The moments are held in their order, which a real crystal may have lost at 300 K. Another order, even of nearly the same energy, can halve or double a heavy mass.", "Values are capped at 50 mₑ. A heavier mass is only rough, and the interpolation's noise can make it far too light.", "The remaining notes are on the crystal's structure and ground state.", "The ground state's band edges weren't searched for again with spin–orbit coupling, so its gap with that may be too wide. The ground state's two gaps alone don't show whether spin–orbit coupling has inverted the bands.", "In square sheets of Fe in tetrahedra, r²SCAN gives moments that are too large, and often a gap. Real crystals with such sheets are mostly metals, with smaller moments or, as in FeSe and LiFeAs, no magnetic order.", "r²SCAN can choose the wrong magnetic order, or give one to a crystal that really has none.", "r²SCAN puts the magnetic metals Cr, Fe and Co too low in energy beside many of their compounds, so this crystal's energy above the hull may be too high."], "caution": "Some of these results are doubtful; see the notes after them.", "structure": {"cell": {"a": 5.534, "b": 14.499, "c": 5.436}, "sites": [["Tl", "4c", 0, 0.2464, 0.25], ["Fe", "8e", 0.2264, 0, 0], ["Se", "4c", 0, 0.5989, 0.25], ["Se", "4c", 0, 0.8839, 0.25]], "relaxed_in": "r²SCAN", "starting_structure": "a calculated one from the Materials Project"}, "values": {"electron_mass_mₑ": 2.4, "electron_masses_by_direction_mₑ": {"along c": 1.6, "along b": 3.0, "along a": 3.6}, "electron_density_of_states_mass_mₑ": 5.5, "effective_density_of_conduction_states_at_300_K_per_cm3": 3.2e+20, "distance_to_the_next_conduction_band_of_its_spin_eV": 0.0, "hole_mass_mₑ": 1.9, "hole_masses_by_direction_mₑ": {"along c": 0.67, "along a": 11, "along b": "over 50"}, "hole_density_of_states_mass_mₑ": 6.8, "effective_density_of_valence_states_at_300_K_per_cm3": 4.5e+20, "distance_to_the_next_valence_band_of_its_spin_eV": 0.64}, "ground_state": {"method": "r²SCAN", "program": "dft", "energy_above_hull_meV_per_atom": 26, "magnetic_order": "antiferromagnetic", "kind_of_order_is_decided_in_this_method": false}, "notes_on_the_results": {"notes": ["Holes: 0.67 mₑ along c, 11.3 along a and 94 along b, with a harmonic mean of 1.87. Their density-of-states mass, with all bands and valleys, is 6.83 mₑ. At the edge's own wavevector, the next band of its spin lies 0.92 eV lower. Among the states within 0.1 eV of the edge, that vertical distance falls to about 0.64 eV.", "The gap of these bands, 0.22 eV, is well under HSE06's, 1.01, but HSE06 can overstate the gaps of such compounds, so either may be the nearer.", "The real crystal may be a metal, without these band edges.", "The magnetic cell is twice as large as the crystal's primitive cell. That folds the bands, so the next band can be the same one, brought from another wavevector.", "The remaining notes are on the crystal's structure and ground state.", "The crystal's relaxation began in space group I4/mmm with 5 atoms in the primitive cell, and didn't keep that symmetry.", "The magnetic order is undecided, since the states that were compared may fill their orbitals differently."]}, "run_times": {"this_property": ["r²SCAN single point with band energies, 7 runs (20 atoms, 96 k-points, spin-polarised): from 18 s (bands at 2 k-points) to 2.0 min (bands at 268 k-points) on 16 vCPUs (AMD EPYC), summing to 8.0 min.", "BoltzTraP2, band interpolation and Boltzmann transport (20 atoms, 12 bands, 555 irreducible k-points): 17 s on 4 vCPUs (Intel Xeon).", "Together these used 2.1 vCPU-hours."]}}